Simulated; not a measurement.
{"formula": "K2Zn2Mo3O12", "space_group": "P2_1/c", "property": "Bader charges", "method": {"name": "r²SCAN, with Bader's analysis of the density", "program": "our DFT code", "known_error": "In our tests on over 100 crystals, our DFT code's and VASP's mean charges of an element differed by 0.01 e in the median, and by about 0.3 e at most, in perchlorates, where our DFT code's match a calculation with all the electrons."}, "notes": ["Sites are numbered by element in the order of the structure's list, and are given only where an element's atoms differ by 0.05 e or more.", "A Bader charge is not an oxidation state: in a salt it's usually smaller, and in an alloy it also counts how the atoms share the space.", "Our own script averages the atoms' charges, and gives any maximum of the density on a bond between two like atoms of a non-metal or metalloid to those atoms.", "The remaining notes are on the crystal's structure and ground state.", "In a wide-gap oxide of Ti, V, Nb, Ta, Mo or W, the gap in r²SCAN is typically 0 to 15% below the measured edge of absorption, by our tests."], "structure": {"cell": {"a": 6.985, "b": 9.062, "c": 20.334, "beta": 108.45}, "sites": [["K", "4e", 0.1054, 0.1197, 0.2892], ["K", "4e", 0.2982, 0.524, 0.0982], ["Zn", "4e", 0.2288, 0.1377, 0.1364], ["Zn", "4e", 0.4368, 0.5968, 0.5624], ["Mo", "4e", 0.0848, 0.1639, 0.9653], ["Mo", "4e", 0.3006, 0.7203, 0.3985], ["Mo", "4e", 0.4445, 0.6819, 0.7255], ["O", "4e", 0.0371, 0.1939, 0.4062], ["O", "4e", 0.055, 0.6528, 0.355], ["O", "4e", 0.1367, 0.2438, 0.5459], ["O", "4e", 0.1413, 0.5489, 0.5601], ["O", "4e", 0.2819, 0.6798, 0.2324], ["O", "4e", 0.3012, 0.0661, 0.9596], ["O", "4e", 0.3199, 0.5085, 0.7155], ["O", "4e", 0.3275, 0.6093, 0.8637], ["O", "4e", 0.3335, 0.1871, 0.7006], ["O", "4e", 0.3389, 0.751, 0.4886], ["O", "4e", 0.4868, 0.2213, 0.8508], ["O", "4e", 0.4962, 0.6021, 0.3872]], "relaxed_in": "r²SCAN", "starting_structure": "a calculated one from the Materials Project"}, "values": {"mean_charges_e": {"K": 0.9, "Zn": 1.45, "Mo": 2.72, "O": -1.07}, "charges_of_unlike_sites_e": {"O1": -0.97, "O2": -1.07, "O3": -1.06, "O4": -1.16, "O5": -0.98, "O6": -1.1, "O7": -1.09, "O8": -1.01, "O9": -1.09, "O10": -1.09, "O11": -1.12, "O12": -1.11}, "mean_basin_volumes_Å3": {"K": 20.1, "Zn": 8.8, "Mo": 10.8, "O": 16.4}}, "ground_state": {"method": "r²SCAN", "program": "our DFT code", "energy_above_hull_meV_per_atom": 0, "magnetic_order": "none"}, "notes_on_the_results": {"notes": ["The basins leave out 6% of the cell, where the density is under 0.001 electrons per bohr³."]}, "run_times": {"this_property": ["Our DFT code, r²SCAN single point with Bader charges (76 atoms, 32 k-points): 1.8 min on 16 vCPUs (Intel Xeon)."]}}